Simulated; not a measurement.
{"formula": "Mg2C3", "space_group": "Pnnm", "property": "electronic permittivity and Born charges", "method": {"name": "HSE06 perturbation theory, with the ions held, on the structure from r²SCAN", "program": "dft", "known_error": "In our tests of HSE06 on 19 crystals without moments, the electronic permittivity was typically 2% from the measured one, and at worst 35% too low."}, "notes": ["The indices and the reflectance, at normal incidence, hold well below the gap and above the vibrations, and the polarisability is by Clausius and Mossotti's relation. A single permittivity is a mean over directions, and the single index and the reflectance follow from the mean electronic permittivity. The principal indices are listed lowest first, and the birefringence is their spread.", "Tensors have x along a and y in the plane of a and b, and a Born tensor is that of the atom at its site's listed position, with a row for each direction of the field. An element's sites are numbered in the structure's order.", "The structure's stability wasn't tested in HSE06.", "The remaining notes are on the crystal's structure and ground state.", "The gap in r²SCAN is typically 20 to 30% too narrow, by our tests."], "values": {"electronic_permittivity": 5.09, "refractive_index": 2.26, "principal_refractive_indices": [1.892, 2.205, 2.612], "birefringence": 0.719, "reflectance_below_the_gap": 0.149, "electronic_polarisability_Å3_per_formula_unit": 8.62, "electronic_permittivity_tensor": [[6.82, 0, 0], [0, 4.86, 0], [0, 0, 3.58]], "born_charges_e": [{"site": "Mg", "mean": 2.02, "tensor": [[2.25, 0.53, 0], [-0.35, 1.99, 0], [0, 0, 1.81]]}, {"site": "C1", "mean": 1.08, "tensor": [[3.09, -3.05, 0], [-2.63, 0.86, 0], [0, 0, -0.73]]}, {"site": "C2", "mean": -2.55, "tensor": [[-3.8, 0.99, 0], [1.3, -2.42, 0], [0, 0, -1.44]]}]}, "structure": {"cell": {"a": 5.263, "b": 6.401, "c": 3.718}, "sites": [["Mg", "4g", 0.3917, 0.209, 0], ["C", "2a", 0, 0, 0], ["C", "4g", 0.207, 0.8827, 0]], "relaxed_in": "r²SCAN", "starting_structure": "a calculated one from the Materials Project"}, "ground_state": {"method": "r²SCAN", "program": "dft", "energy_above_hull_meV_per_atom": 59, "magnetic_order": "none"}, "run_times": {"this_property": ["HSE06 single point (10 atoms, 54 k-points): 13 s on 16 vCPUs (Intel Xeon).", "HSE06 DFPT permittivity and Born charges with their ground state (10 atoms, 54 k-points, 96-point k-mesh for the field's response in a reduced basis, 32-point k-mesh for the exact exchange in that response): 29 min on 16 vCPUs (Intel Xeon).", "Together these used 7.8 vCPU-hours."]}}